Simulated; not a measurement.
{"formula": "Rb2CrCl2F4", "space_group": "I4/mmm", "property": "Bader charges", "method": {"name": "r²SCAN+U (U = 1 eV on Cr), with Bader's analysis of the density", "program": "our DFT code", "known_error": "In our tests on over 100 crystals, our DFT code's and VASP's mean charges of an element differed by 0.01 e in the median, and by about 0.3 e at most, in perchlorates, where our DFT code's match a calculation with all the electrons."}, "notes": ["A Bader charge is not an oxidation state: in a salt it's usually smaller, and in an alloy it also counts how the atoms share the space.", "Our own script averages the atoms' charges, and gives any maximum of the density on a bond between two like atoms of a non-metal or metalloid to those atoms.", "The remaining notes are on the crystal's structure and ground state.", "In our tests on five chlorides and bromides, the gap in r²SCAN with a U was up to 1.5 eV too narrow. We have tested no fluoride, whose gap may be several eV too narrow.", "r²SCAN+U can choose the wrong magnetic order, or give one to a crystal that really has none."], "caution": "The crystal's structure or ground state is in some doubt; see the notes after the results.", "values": {"mean_charges_e": {"Rb": 0.91, "Cr": 2.16, "Cl": -0.63, "F": -0.68}, "mean_basin_volumes_Å3": {"Rb": 26.9, "Cr": 6.9, "Cl": 30.3, "F": 16.0}}, "structure": {"cell": {"a": 6.62, "c": 8.477}, "sites": [["Rb", "4d", 0, 0.5, 0.25], ["Cr", "2a", 0, 0, 0], ["Cl", "4e", 0, 0, 0.275], ["F", "8h", 0.1932, 0.1932, 0]], "relaxed_in": "r²SCAN+U (U = 1 eV on Cr)", "starting_structure": "a calculated one, made by putting other elements into a structure from the Materials Project or the Crystallography Open Database and relaxing it with the learned potential PET-OMat"}, "ground_state": {"method": "r²SCAN+U", "program": "our DFT code", "energy_above_hull_meV_per_atom": 61, "magnetic_order": "antiferromagnetic", "kind_of_order_is_decided_in_this_method": false}, "notes_on_the_results": {"notes": ["The remaining notes are on the crystal's structure and ground state.", "The magnetic order is undecided, since the lowest states are too close to rank with confidence.", "The gap depends on the order: in r²SCAN+U and on the same k-points, another state, with a net moment of 2.0 μB per formula unit, has a gap that is 0.13 eV narrower."]}, "run_times": {"this_property": ["Our DFT code, r²SCAN+U single point with Bader charges (18 atoms, 96 k-points, spin-polarised): 91 s on 4 vCPUs (Intel Xeon)."]}}